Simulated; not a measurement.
{"material": "amorphous Zr₂Al₂O₇", "defect": "V in place of Zr", "method": "These results are calculated by density functional theory, in the hybrid HSE06 unless a key names another functional. The film is modelled by 6 periodic cells, with no surface, which were chosen from 8 for a low energy and a wide gap. First the learned potential PET-MAD-S 1.6 quenched them from the melt at about 60 K/ps, with springs to keep hot anions from pairing. r²SCAN then aged each by keeping whichever of over 100 local disturbances lowered it, and r²SCAN+rVV10 relaxed it to zero stress. Plain r²SCAN then relaxed its atoms once more. Each site is a random Zr atom of a cell. The film only relaxes about the defect, and isn't melted or annealed with it, so an impurity that was there during growth may be bonded otherwise. Our plane-wave PAW DFT code relaxed each charge at fixed volume and spin, first in r²SCAN (500 eV) from distorted starts and from the neighbouring charges' structures, and then in HSE06 (450 eV) from the best of those, at Γ. Spin–orbit coupling and zero-point motion are left out. Charged cells have Kumagai and Oba's correction, and vertical levels that of Gake et al., both in our own code, with the film's dielectric constants from perturbation theory in r²SCAN, at Γ in one to three of its cells.", "known_error": "In our tests, mostly on vacancies, H and main-group guests in oxides and nitrides, a site's thermodynamic level in HSE06 moved by 0.05 eV in VASP at the same structures (root mean square), by 0.2 in a cell four times as large, and by 0.2 with 60% more starts, which moved a mean of six sites by 0.1. Most hardly moved, and a few by 1 eV or more. Those starts moved HSE06's vertical levels by 0.4 eV, and formation energies in both HSE06 and r²SCAN by 0.2, apart from two sites in Si₃N₄. Where we compared them, HSE06's gaps of such cells lay from about 1.5 eV under measured ones (SiO₂ and AlN) to about 1 over (Nb₂O₅), so whether a level near an edge is in a real film's gap isn't settled.", "check_against_measurements": "In HSE06, eleven vertical levels in amorphous oxides were 0.9 eV from measured absorption, photoemission and detrapping energies (root mean square), which misses our bar of 0.6, though an absorption also has the attraction that these leave out. The error in a change was 1.2 eV, against 2.1 for predicting none. HSE06's thermodynamic levels in two silicate glasses failed against redox potentials in melts: under 80% of pairs were in order, and changes were worse than predicting none. A melt compensates each charge and these cells don't, and the errors follow the defect's charge, by about 1 eV for each unit.", "definitions": "A level is the Fermi level at which two relaxed charges are equal in energy, whatever barrier lies between them. A vertical level keeps the atoms of its first charge, and has no attraction between electron and hole. Each method's edges are its own highest filled and lowest empty levels of the same cell with nothing added. They can be tail states, and they and the film's own traps can lie on the miscoordinated atoms that a fast quench leaves. U is the level at which a charge gains an electron less that at which it loses one. It is given only at sites where every carrier is on or beside the defect, and the spin on the V changes in both steps with no bond between anions made or broken, so its mean needn't be the difference of the mean levels. A carrier counts as spread if under about half of it lies in a sphere of 15 atoms' volume. So small a cell can't hold a shallow, hydrogen-like state. A state with no unpaired electron is spin-restricted. Each method has its own state of each charge, which is the lowest that it found, except that one with a spread carrier has to be 0.7 eV lower to count, and one with a carrier trapped elsewhere 0.5 eV. Charges that weren't tried can be lower, as the film itself can trap further carriers. A bond is any contact within 0.45 Å of the covalent radii's sum that no third atom bridges at over 80°. Formation energies have the Fermi level at the method's own valence edge, and exchange atoms with bcc V and ω-Zr. They leave out what the glass itself gained, where undoing the defect shows a gain. If the V held all the change, its formal valence would be the charge plus 4. An atom's spin or share is that in its Voronoi cell.", "charges_tried": ["+1", "0", "−1", "−2"], "site": "6 of 6", "place_angstrom": [1.4, 7.54, 8.45], "bonds_of_the_Zr_that_was_there_in_r2scan": "O at 2.02, O at 2.06, O at 2.12, O at 2.13, O at 2.14, O at 2.21 Å", "the_host_cells_atoms_by_number_of_bonds_in_r2scan": {"Al": {"4": 12, "5": 7, "6": 1}, "O": {"2": 2, "3": 62, "4": 5, "5": 1}, "Zr": {"5": 2, "6": 11, "7": 6, "8": 1}}, "structure_before_relaxing_made_from_the_r2scan_host": {"lattice_angstrom": [[11.048, -0.117, -0.36], [-0.117, 11.041, 0.111], [-0.36, 0.111, 11.042]], "positions_angstrom": {"Al1": [9.02, 8.22, 4.74], "Al2": [2.65, 10.62, 2.35], "Al3": [5.67, 11.03, 6.75], "Al4": [3.94, 6.44, 6.28], "Al5": [9.62, 8.71, 8.34], "Al6": [8.91, 4.61, 0.63], "Al7": [7.13, 10.67, 3.68], "Al8": [0.46, 10.47, 6.82], "Al9": [2.37, 8.99, 0.42], "Al10": [9.7, 0.18, 9.19], "Al11": [9.42, 9.19, 0.56], "Al12": [5.94, 4.72, 7.82], "Al13": [8.61, 5.56, 3.72], "Al14": [2.95, 0.6, 6.79], "Al15": [5.96, 3.73, -0.02], "Al16": [3.17, 3.67, 6.39], "Al17": [4.29, 1.49, 4.34], "Al18": [1.43, 1.29, 10.84], "Al19": [8.94, 4.15, 6.28], "Al20": [6.25, 3.6, 3.49], "O21": [9.26, 1.82, 7.86], "O22": [4.35, 4.64, -0.03], "O23": [7.74, 8.59, 0.64], "O24": [0.22, 1.42, 3.34], "O25": [2.82, 5.28, 5.41], "O26": [0.23, 1.05, 9.61], "O27": [1.49, 5.88, 9.6], "O28": [1.78, 10.68, 0.77], "O29": [10.72, 8.59, 4.51], "O30": [8.55, 9.6, 3.78], "O31": [1.68, 7.55, 1.0], "O32": [3.62, 2.22, 7.44], "O33": [5.72, 3.59, 1.79], "O34": [7.41, 3.96, 7.15], "O35": [0.45, 3.9, 3.93], "O36": [10.13, 4.37, 7.55], "O37": [9.65, 5.37, 5.15], "O38": [1.59, 2.4, 1.07], "O39": [5.91, 9.32, 3.54], "O40": [2.02, 10.0, 6.14], "O41": [4.87, 10.57, 10.47], "O42": [3.09, 2.7, 4.82], "O43": [5.23, 8.0, 10.44], "O44": [5.68, 3.58, 9.15], "O45": [5.26, 7.21, 1.98], "O46": [4.41, 4.82, 7.06], "O47": [6.75, -0.06, 1.81], "O48": [1.39, 3.78, 6.79], "O49": [5.86, 2.08, 4.12], "O50": [8.96, 2.95, 1.48], "O51": [6.36, 1.15, 7.88], "O52": [6.65, 2.02, -0.24], "O53": [7.15, 5.06, 0.29], "O54": [8.7, 8.13, 6.46], "O55": [7.9, 3.97, 3.88], "O56": [1.0, 6.65, 3.8], "O57": [8.74, 3.92, 9.99], "O58": [5.43, 5.19, 3.74], "O59": [5.74, 6.82, 6.0], "O60": [4.36, 0.34, 5.65], "O61": [9.51, 10.76, 1.37], "O62": [3.49, 7.51, 7.73], "O63": [1.48, 9.86, 3.4], "O64": [1.16, 7.09, 6.46], "O65": [2.97, 2.02, 10.27], "O66": [9.52, 2.61, 5.52], "O67": [2.39, 8.85, 9.79], "O68": [6.97, 10.97, 5.52], "O69": [7.81, 7.06, 4.05], "O70": [10.34, 8.38, 1.8], "O71": [2.74, 4.47, 2.14], "O72": [0.64, 3.54, 9.71], "O73": [1.23, 1.02, 7.15], "O74": [7.97, 8.18, 8.98], "O75": [3.69, 7.66, 4.8], "O76": [0.21, 9.27, 8.04], "O77": [6.46, 6.23, 8.55], "O78": [0.48, 5.0, 0.7], "O79": [8.52, 1.05, 3.35], "O80": [5.72, 9.39, 7.47], "O81": [10.39, -0.08, 5.23], "O82": [10.4, 7.07, 8.55], "O83": [3.71, 9.41, 1.6], "O84": [3.69, 10.89, 8.27], "O85": [8.41, 0.96, 10.11], "O86": [9.07, 6.34, 10.84], "O87": [3.33, 1.05, 2.92], "O88": [9.8, 9.58, 10.03], "O89": [9.45, 5.4, 2.22], "O90": [9.04, 10.43, 7.76], "Zr91": [1.86, 2.72, 3.06], "Zr92": [5.63, 7.43, 3.99], "Zr93": [5.73, 9.27, 1.1], "Zr94": [1.75, 8.39, 4.85], "Zr95": [8.14, 1.14, 1.0], "Zr96": [4.26, 9.05, 9.01], "Zr97": [6.95, 7.81, 7.28], "Zr98": [9.71, 2.69, 3.41], "Zr99": [2.29, 4.18, 0.01], "Zr100": [0.23, 2.64, 8.04], "Zr101": [0.19, 6.7, 1.95], "Zr102": [4.57, 1.44, 9.24], "Zr103": [10.38, 5.26, 9.42], "Zr104": [4.54, 5.3, 1.92], "Zr105": [7.62, 2.53, 8.98], "Zr106": [0.82, 5.32, 5.46], "Zr107": [10.43, 10.3, 3.2], "Zr108": [8.82, 0.69, 6.12], "Zr109": [7.1, 7.05, 10.41], "V110": [1.4, 7.54, 8.45]}}, "gap_in_hse06_ev": 5.43, "gap_in_r2scan_ev": 4.22, "levels": [{"charges": "+1/0", "above_valence_edge_in_hse06_ev": 2.16, "below_conduction_edge_in_hse06_ev": 3.27, "above_valence_edge_in_r2scan_ev": 1.83}, {"charges": "0/−1", "above_valence_edge_in_hse06_ev": 3.33, "below_conduction_edge_in_hse06_ev": 2.1, "above_valence_edge_in_r2scan_ev": 2.8}, {"charges": "−1/−2", "above_valence_edge_in_hse06_ev": 4.75, "below_conduction_edge_in_hse06_ev": 0.68, "above_valence_edge_in_r2scan_ev": 3.93}], "vertical_levels": [{"from_charge": "+1", "to_charge": "0", "above_valence_edge_in_hse06_ev": 3.39, "below_conduction_edge_in_hse06_ev": 2.04}, {"from_charge": "0", "to_charge": "+1", "above_valence_edge_in_hse06_ev": 1.03, "below_conduction_edge_in_hse06_ev": 4.4}, {"from_charge": "0", "to_charge": "−1", "above_valence_edge_in_hse06_ev": 5.25, "below_conduction_edge_in_hse06_ev": 0.19}, {"from_charge": "−1", "to_charge": "0", "above_valence_edge_in_hse06_ev": 1.66, "below_conduction_edge_in_hse06_ev": 3.78}, {"from_charge": "−1", "to_charge": "−2", "above_valence_edge_in_hse06_ev": 5.72, "below_conduction_edge_in_hse06_ev": -0.28, "notes_on_hse06": ["Here it lies within the conduction band."]}, {"from_charge": "−2", "to_charge": "−1", "above_valence_edge_in_hse06_ev": 3.61, "below_conduction_edge_in_hse06_ev": 1.82}], "u_by_charge_in_hse06_ev": {"0": 1.16, "−1": 1.42}, "states_in_hse06": [{"charge": "+1", "unpaired_electrons": 0, "lowest_of_the_charges_tried_at_fermi_levels": "below 2.16 eV", "formation_energy_in_r2scan_ev": 1.78, "correction_included_in_hse06_ev": -0.01, "bonds_of_the_added_V": "O at 1.62, O at 1.78, O at 1.97, O at 2.00, O at 2.04, O at 2.12 Å", "unpaired_electrons_tried_in_either_method": [0], "starts": {"HSE06": 1, "r²SCAN": 6}, "largest_force_ev_per_angstrom": 0.007, "relaxed_positions_of_atoms_that_moved_over_0.15_angstrom": {"O27": [1.58, 6.14, 9.1], "O31": [1.81, 7.47, 1.14], "O38": [1.54, 2.26, 1.13], "O62": [3.37, 7.61, 7.63], "O64": [1.09, 7.12, 6.61], "O67": [2.3, 8.67, 9.73], "O71": [2.76, 4.3, 2.22], "O72": [0.82, 3.74, 9.61], "O78": [0.71, 5.08, 0.57], "O82": [10.58, 7.14, 8.62], "Zr99": [2.36, 3.87, 0.16]}}, {"charge": "0", "unpaired_electrons": 1, "carriers": "on or beside the defect", "lowest_of_the_charges_tried_at_fermi_levels": "above 2.16 eV and below 3.33 eV", "formation_energy_in_r2scan_ev": 3.61, "bonds_of_the_added_V": "O at 1.65, O at 1.95, O at 2.06, O at 2.06, O at 2.07, O at 2.13 Å", "atoms_with_most_spin": [{"atom": "V110", "spin": 1.01}], "unpaired_electrons_tried_in_either_method": [1], "starts": {"HSE06": 1, "r²SCAN": 7}, "largest_force_ev_per_angstrom": 0.026, "relaxed_positions_of_atoms_that_moved_over_0.15_angstrom": {"Al5": [9.76, 8.73, 8.43], "O27": [1.56, 6.09, 9.19], "O31": [1.82, 7.49, 1.16], "O54": [8.59, 8.16, 6.33], "O62": [3.39, 7.58, 7.65], "O71": [2.76, 4.33, 2.21], "O72": [0.81, 3.7, 9.62], "O78": [0.69, 5.09, 0.58], "O90": [9.2, 10.42, 7.75], "Zr99": [2.35, 3.92, 0.14]}}, {"charge": "−1", "unpaired_electrons": 2, "carriers": "on or beside the defect", "lowest_of_the_charges_tried_at_fermi_levels": "above 3.33 eV and below 4.75 eV", "formation_energy_in_r2scan_ev": 6.42, "correction_included_in_hse06_ev": 0.19, "bonds_of_the_added_V": "O at 1.98, O at 1.99, O at 2.02, O at 2.07, O at 2.10, O at 2.25 Å", "atoms_with_most_spin": [{"atom": "V110", "spin": 1.85}], "unpaired_electrons_tried_in_either_method": [0, 2], "starts": {"HSE06": 1, "r²SCAN": 10}, "largest_force_ev_per_angstrom": 0.022, "relaxed_positions_of_atoms_that_moved_over_0.15_angstrom": {"Zr96": [4.13, 8.96, 8.94]}}, {"charge": "−2", "unpaired_electrons": 3, "carriers": "on or beside the defect", "lowest_of_the_charges_tried_at_fermi_levels": "above 4.75 eV", "formation_energy_in_r2scan_ev": 10.34, "correction_included_in_hse06_ev": 0.6, "bonds_of_the_added_V": "O at 2.08, O at 2.12, O at 2.14, O at 2.16, O at 2.19, O at 2.32 Å", "atoms_with_most_spin": [{"atom": "V110", "spin": 2.65}], "other_minima": [{"uncorrected_energy_over_this_in_hse06_ev": 0.32, "unpaired_electrons": 1, "carriers": "some trapped elsewhere in the film"}], "unpaired_electrons_tried_in_either_method": [1, 3], "starts": {"HSE06": 2, "r²SCAN": 10}, "largest_force_ev_per_angstrom": 0.031, "relaxed_positions_of_atoms_that_moved_over_0.15_angstrom": {"O27": [1.51, 5.84, 9.77], "O31": [1.71, 7.55, 1.16], "O39": [5.91, 9.36, 3.73], "Zr96": [4.11, 8.94, 8.93]}}]}